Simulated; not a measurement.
{"material": "AlN with Y on 16.7% of the cation sites, with the dopants filling whole columns along c, stress-free", "series": ["AlN with 8 Y on cation sites, in a cell of 48 formula units, stress-free: the dopants' arrangement changes", "AlN with 8 X on cation sites, in a cell of 48 formula units, with the dopants filling whole columns along c, stress-free: the element X changes", "AlN with n Y on cation sites, in a cell of 48 formula units, with the dopants filling whole columns along c, stress-free: the number n changes"], "method": "Plane-wave PAW DFT in our DFT code, with static nuclei, in a neutral periodic cell of 48 formula units, Al40Y8N48. Structures were searched with the learned potential PET-MAD, which also proposed the steps, and relaxed on r²SCAN+rVV10's forces at the k-point (¼, ¼, ¼). Values in r²SCAN, PBEsol and LDA are each relaxed again in that functional, on its own lattice, and HSE06's are single points on the r²SCAN+rVV10 structures. Energies, gaps and charges are taken on four k-points that include Γ, after a search for lower electronic states, which also tries spin in the main method, and in the others if the gap is narrow. A gap is between the last filled and the first empty level there, a defect's included. The smooth cutoff is centred at 570 eV, or 510 eV in HSE06. The cell's size and c/a are free, and it keeps its hexagonal shape. Coordinations are Hoppe's effective ones, with their weighted bond lengths. The dopants' and vacancies' sites aren't searched again in the reversed state, so it can differ in energy. Uniform reversal is a climbing elastic band on which the columns of atoms along c are held in step. The atoms are otherwise free. A barrier is its top over the starting state. That top wasn't tested for a second unstable direction, so a lower way may lie beside it. The polarisation is half the charge that a reversal moves along c, by Berry phases. Those phases, and the images' and the reversed state's energies, are at (¼, ¼, ¼). The steepest slope is the field along c at which the band's own path would run downhill throughout. Nothing is relaxed in a field, so it only estimates the intrinsic coercive field. Real films switch by nuclei and moving walls, at lower fields. The free path holds no atoms, and its barrier depends on the cell's size. It was searched with PET-MAD, on which its way between the saddles rests. The other methods have only the saddle that is highest in the main one.", "known_errors": ["The checks against measurements give mean differences, for r²SCAN+rVV10 unless another method is named. Our marks were set beforehand. A value's is in brackets, and changes between compositions or stresses have to be within 50% of their size, with 80% going the right way.", "The polarisation, against the remanent one of AlScN, AlBN, AlYN, AlGdN, GaScN and ZnMgO films: 7% off on 15 values (mark 10%); the changes are 37% off; 6 of 6 go the right way. This met our marks.", "The steepest slope of a uniform reversal's energy against its polarisation, in stress-free cells, against alloy films' coercive fields: 4.0 times as large on 9 values (mark 50%). This missed our marks. In clamped AlScN it's 6 times. Films switch by nuclei and moving walls.", "That slope's relative changes, against those of coercive fields: the changes are 39% off; 12 of 14 go the right way. This met our marks.", "Barriers have no measured values. Other dopants weren't checked, nor the effects of vacancies.", "VASP's r²SCAN+rVV10 differs by 1% on 6 barriers (of 228 meV per formula unit on average).", "In undoped crystals, on 24 barriers (of 409 meV per formula unit on average), the differences from the RPA are 3% for r²SCAN+rVV10, 4% for r²SCAN, 8% for PBEsol, 4% for LDA and 2% for HSE06.", "The free path is searched twice, the second time harder, and the lower sound one is kept. ", "Our DFT code warns that the Berry phases' mesh is coarse, but 2×2×4 k-points changed 7 polarisations by 0.2% at most.", "Another quasi-random arrangement of the dopants changed 12 uniform barriers by 4% on average, and 19 meV per formula unit at most."], "starting_state": {"r²SCAN+rVV10": {"a_A": 3.225, "c_A": 5.06, "c_over_a": 1.569, "mean_u": 0.3881, "least_and_most_buckling_of_a_column_A": [0.18, 0.69], "volume_per_cation_site_A3": 22.78, "by_element": {"Al": {"coordination": 4.0, "bond_A": 1.902, "bader_charge_e": 2.49}, "Y": {"coordination": 4.2, "bond_A": 2.244, "bader_charge_e": 1.99}, "N": {"coordination": 3.6, "bond_A": 1.917, "bader_charge_e": -2.41}}}, "gap_eV": {"r²SCAN+rVV10": 3.73, "HSE06": 4.53}}, "uniform_reversal": {"by the layered hexagonal structure": {"motion": "Each buckled layer flattens, and buckles the other way.", "barrier_meV_per_formula_unit": {"r²SCAN+rVV10": 303.5, "r²SCAN": 311.3, "PBEsol": 252.4, "LDA": 257.7, "HSE06": 293.8}, "polarisation_uC_per_cm2": {"r²SCAN+rVV10": 118.6, "r²SCAN": 118.4, "PBEsol": 117.5, "LDA": 119.2}, "steepest_slope_as_a_field_there_and_back_MV_per_cm": {"r²SCAN+rVV10": [33.2, 33.2], "r²SCAN": [34.3, 34.3], "PBEsol": [28.0, 28.0], "LDA": [28.9, 28.9]}, "reversed_state's_energy_meV_per_formula_unit": {"r²SCAN+rVV10": -0.1, "r²SCAN": -0.1, "PBEsol": -0.1, "LDA": -0.1}, "r²SCAN+rVV10": {"anions'_mean_travel_against_the_cations_A": 1.133, "effective_charge_of_an_anion_over_that_travel_e": -2.98, "images": {"charge_switched_uC_per_cm2": [0.0, 6.6, 15.7, 29.1, 49.9, 80.4, 118.6, 156.8, 187.3, 208.0, 221.4, 230.5, 237.1], "energy_meV_per_formula_unit": [0.0, 15.3, 56.2, 117.7, 194.8, 269.9, 303.2, 269.8, 194.7, 117.9, 56.4, 15.5, -0.1], "largest_force_left_eV_per_A": 0.04}}, "top": {"r²SCAN+rVV10": {"a_A": 3.378, "c_A": 4.447, "c_over_a": 1.317, "mean_u": 0.5, "least_and_most_buckling_of_a_column_A": [0.0, 0.0], "volume_per_cation_site_A3": 21.97, "by_element": {"Al": {"coordination": 4.0, "bond_A": 1.944, "bader_charge_e": 2.51}, "Y": {"coordination": 4.9, "bond_A": 2.216, "bader_charge_e": 1.97}, "N": {"coordination": 3.9, "bond_A": 1.972, "bader_charge_e": -2.42}}}, "gap_eV": {"r²SCAN+rVV10": 2.01, "HSE06": 2.74}}}}, "lowest_free_path_found": {"search": "PET-MAD relaxed 10 paths, towards 1 reversed state. The one that was kept, by its r²SCAN+rVV10 top, began as the route by the layered hexagonal structure, taken by single columns. It has 19 high summits in PET-MAD, of which r²SCAN+rVV10 refined 1.", "barrier_meV_per_formula_unit": {"r²SCAN+rVV10": 76.5, "r²SCAN": 73.6, "PBEsol": 74.2, "LDA": 77.2, "HSE06": 73.0}, "r²SCAN+rVV10": {"barrier_eV_per_cell": 3.67, "barrier_over_the_lowest_uniform_one": 0.25, "columns_at_the_top": {"under a fifth of the way": 7, "on their way": 3, "over four fifths of the way": 14}}, "top": {"r²SCAN+rVV10": {"a_A": 3.239, "c_A": 5.093, "c_over_a": 1.572, "mean_u": 0.5296, "least_and_most_buckling_of_a_column_A": [-0.7, 0.71], "volume_per_cation_site_A3": 23.13, "by_element": {"Al": {"coordination": 3.9, "bond_A": 1.896, "bader_charge_e": 2.49}, "Y": {"coordination": 4.1, "bond_A": 2.249, "bader_charge_e": 2.0}, "N": {"coordination": 3.6, "bond_A": 1.913, "bader_charge_e": -2.41}}}, "gap_eV": {"r²SCAN+rVV10": 3.19, "HSE06": 3.95}}}, "changes": {"from": "AlN with Y on 16.7% of the cation sites, stress-free", "the barrier to uniform reversal by the layered hexagonal structure, in meV per formula unit": {"r²SCAN+rVV10": 66.1, "r²SCAN": 65.4, "PBEsol": 61.3, "LDA": 65.6, "HSE06": 63.7, "methods_agree_on_the_sign": "yes"}, "the barrier on the lowest free path found, in meV per formula unit": {"r²SCAN+rVV10": 13.8, "r²SCAN": 13.6, "PBEsol": 13.4, "LDA": 14.1, "HSE06": 13.8, "methods_agree_on_the_sign": "yes"}, "the polarisation that reverses by the layered hexagonal structure, in μC/cm²": {"r²SCAN+rVV10": -1.4, "r²SCAN": -1.5, "PBEsol": -1.4, "LDA": -1.4, "methods_agree_on_the_sign": "yes"}}, "r²SCAN+rVV10_structure_at_the_top_by_the_layered_hexagonal_structure": {"cell_A": [[10.133, 0.0, 0.0], [0.0, 11.7, 0.0], [0.0, 0.0, 8.895]], "fractional_positions": {"Al": "0.9915 0.0041 0.9720; 0.1613 0.2531 0.9720; 0.0028 0.1675 0.2220; 0.1536 0.4178 0.2220; 0.9915 0.0041 0.4720; 0.1613 0.2531 0.4720; 0.0028 0.1675 0.7220; 0.1536 0.4178 0.7220; 0.9919 0.4983 0.9720; 0.1532 0.7546 0.9720; 0.0035 0.6642 0.2220; 0.1501 0.9160 0.2220; 0.9919 0.4983 0.4720; 0.1532 0.7546 0.4720; 0.0035 0.6642 0.7220; 0.1501 0.9160 0.7220; 0.5106 0.2360 0.9720; 0.3290 0.1686 0.2220; 0.5106 0.2360 0.4720; 0.3290 0.1686 0.7220; 0.4977 0.7590 0.9720; 0.3205 0.6863 0.2220; 0.5057 0.9225 0.2220; 0.4977 0.7590 0.4720; 0.3205 0.6863 0.7220; 0.5057 0.9225 0.7220; 0.6779 0.9968 0.9720; 0.8375 0.2456 0.9720; 0.6770 0.1555 0.2220; 0.8439 0.4065 0.2220; 0.6779 0.9968 0.4720; 0.8375 0.2456 0.4720; 0.6770 0.1555 0.7220; 0.8439 0.4065 0.7220; 0.6816 0.4906 0.9721; 0.8452 0.7551 0.9721; 0.8409 0.9200 0.2220; 0.6816 0.4906 0.4721; 0.8452 0.7551 0.4721; 0.8409 0.9200 0.7220", "Y": "0.3273 0.9975 0.9720; 0.5024 0.4031 0.2220; 0.3273 0.9975 0.4720; 0.5024 0.4031 0.7220; 0.3262 0.5102 0.9720; 0.3262 0.5102 0.4720; 0.6701 0.6709 0.2221; 0.6701 0.6709 0.7221", "N": "0.9967 0.0072 0.2220; 0.1654 0.2529 0.2220; 0.0022 0.1659 0.4720; 0.1437 0.4106 0.4720; 0.9967 0.0072 0.7220; 0.1654 0.2529 0.7220; 0.0022 0.1659 0.9720; 0.1437 0.4106 0.9720; 0.9954 0.5007 0.2220; 0.1560 0.7550 0.2220; 0.9994 0.6610 0.4720; 0.1363 0.9106 0.4720; 0.9954 0.5007 0.7220; 0.1560 0.7550 0.7220; 0.9994 0.6610 0.9720; 0.1363 0.9106 0.9720; 0.3238 0.0010 0.2220; 0.5063 0.2166 0.2220; 0.3318 0.1883 0.4720; 0.5231 0.4017 0.4721; 0.3238 0.0010 0.7220; 0.5063 0.2166 0.7220; 0.3318 0.1883 0.9720; 0.5231 0.4017 0.9721; 0.3089 0.5180 0.2219; 0.4804 0.7645 0.2220; 0.3265 0.6989 0.4720; 0.5225 0.9158 0.4720; 0.3089 0.5180 0.7219; 0.4804 0.7645 0.7220; 0.3265 0.6989 0.9720; 0.5225 0.9158 0.9720; 0.6753 0.9942 0.2220; 0.8377 0.2438 0.2220; 0.6772 0.1592 0.4720; 0.8396 0.4078 0.4720; 0.6753 0.9942 0.7220; 0.8377 0.2438 0.7220; 0.6772 0.1592 0.9720; 0.8396 0.4078 0.9720; 0.6904 0.4867 0.2221; 0.8581 0.7619 0.2221; 0.6681 0.6649 0.4720; 0.8366 0.9169 0.4720; 0.6904 0.4867 0.7221; 0.8581 0.7619 0.7221; 0.6681 0.6649 0.9720; 0.8366 0.9169 0.9720"}}, "run_times": ["one route's r²SCAN+rVV10 relaxations and elastic bands in our DFT code, with starts and steps from PET-MAD (96 atoms): 475 s on 8 vCPUs (AMD EPYC 9755).", "a search for paths with PET-MAD, and its r²SCAN+rVV10 saddles in our DFT code, 2 runs (96 atoms): 2,690 to 6,376 s each on 16 vCPUs (AMD EPYC 9755).", "r²SCAN+rVV10 single points in our DFT code, with a search for lower electronic states and Bader charges (96 atoms): 627 s on 8 vCPUs (AMD EPYC 9755).", "the phases, bands and saddle relaxed again in r²SCAN, in our DFT code, with steps from PET-MAD (96 atoms): 366 s on 8 vCPUs (AMD EPYC 9755).", "r²SCAN single points in our DFT code, with a search for lower electronic states (96 atoms): 362 s on 8 vCPUs (AMD EPYC 9755).", "the phases, bands and saddle relaxed again in PBEsol, in our DFT code, with steps from PET-MAD (96 atoms): 294 s on 8 vCPUs (AMD EPYC 9755).", "PBEsol single points in our DFT code, with a search for lower electronic states (96 atoms): 74 s on 8 vCPUs (AMD EPYC 9755).", "the phases, bands and saddle relaxed again in LDA, in our DFT code, with steps from PET-MAD (96 atoms): 253 s on 8 vCPUs (AMD EPYC 9755).", "LDA single points in our DFT code, with a search for lower electronic states (96 atoms): 82 s on 8 vCPUs (AMD EPYC 9755).", "HSE06 single points in our DFT code, with a search for lower electronic states (96 atoms): 31 s on one H100.", "r²SCAN+rVV10 single points in our DFT code, with a search for lower electronic states and Berry phases (96 atoms): 419 s on 8 vCPUs (AMD EPYC 9755).", "r²SCAN single points in our DFT code, with a search for lower electronic states and Berry phases (96 atoms): 506 s on 8 vCPUs (AMD EPYC 9755).", "PBEsol single points in our DFT code, with a search for lower electronic states and Berry phases (96 atoms): 102 s on 8 vCPUs (AMD EPYC 9755).", "LDA single points in our DFT code, with a search for lower electronic states and Berry phases (96 atoms): 90 s on 8 vCPUs (AMD EPYC 9755)."]}